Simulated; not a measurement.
{"formula": "Sc3CS2", "space_group": "Immm", "property": "Bader charges", "method": {"name": "r²SCAN, with Bader's analysis of the density", "program": "our DFT code", "known_error": "In our tests on over 100 crystals, our DFT code's and VASP's mean charges of an element differed by 0.01 e in the median, and by about 0.3 e at most, in perchlorates, where our DFT code's match a calculation with all the electrons."}, "notes": ["A Bader charge is not an oxidation state: in a salt it's usually smaller, and in an alloy it also counts how the atoms share the space.", "Our own script averages the atoms' charges, and gives any maximum of the density on a bond between two like atoms of a non-metal or metalloid to those atoms.", "Electrons between the atoms, as in an electride, count as an atom's unless the density has a maximum there."], "structure": {"cell": {"a": 3.489, "b": 5.043, "c": 10.974}, "sites": [["Sc", "2a", 0, 0, 0], ["Sc", "4i", 0, 0, 0.3621], ["C", "2d", 0.5, 0, 0.5], ["S", "4j", 0.5, 0, 0.1725]], "relaxed_in": "r²SCAN", "starting_structure": "a calculated one from the Open Quantum Materials Database"}, "values": {"mean_charges_e": {"Sc": 1.72, "C": -2.21, "S": -1.48}, "mean_basin_volumes_Å3": {"Sc": 10.1, "C": 19.2, "S": 23.5}}, "ground_state": {"method": "r²SCAN", "program": "our DFT code", "energy_above_hull_meV_per_atom": 36, "magnetic_order": "none"}, "notes_on_the_results": {"notes": ["The remaining notes are on the crystal's structure and ground state.", "The crystal lies 36 meV per atom above another structure of this formula, one built by analogy with a form of Sc₆C₂OS₃, in space group C2/m."]}, "run_times": {"this_property": ["Our DFT code, r²SCAN single point with Bader charges (6 atoms, 960 k-points): 15 s on 4 vCPUs (AMD EPYC)."]}}